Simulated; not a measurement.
{"property": "capture of carriers at a defect's level", "host": "β-Si₃N₄", "formula": "Si3N4", "space_group": "P6_3/m", "defect": "an interstitial Fe", "symbol": "Fe_i", "level": "(+2/+1)", "series": ["Capture at the levels of Fe_i in β-Si₃N₄", "Capture at the (+2/+1) level of Fe_i in β-Si₃N₄, alone and with a neighbouring defect", "Capture at the (+2/+1) level of interstitials in β-Si₃N₄", "Capture at the (+2/+1) level of interstitial Fe, in several hosts"], "method": "Every value is calculated by DFT, and not measured, in our plane-wave PAW DFT code. Each is under its method's name: the screened hybrid HSE06; DD-r²SCAN, which is r²SCAN with a share of 1/ε∞ = 0.248 of unscreened exact exchange; the middle-range hybrid HISS; or plain r²SCAN, whose gap is too narrow. The cell has 168 sites, on r²SCAN's lattice, with one mean-value k-point and smooth cutoffs centred on 480 eV (HSE06 and HISS) and 510 eV (DD-r²SCAN and r²SCAN). Each charge's start came from a search of many sites, shapes and spins in r²SCAN and HSE06. HSE06 relaxed those starts. To find two states that a downhill path joins, one charge's structure is then given the other charge and relaxed. Each method relaxed both states at those spins, and followed each along the line through the minima, with closed shells kept unpolarised. Lower electronic states were searched for at both minima's structures, and not at the other points. The points take a looser SCF tolerance than the default, which moved a test's energy by under 0.2 meV. Where the carrier leaves its orbital on the defect, the difference of the two curves is extended as a straight line. Levels have Kumagai and Oba's correction (Phys. Rev. B 89, 195205), and count from that method's own band edges. The ions beyond the cell are added, as a second vibration that a point charge displaces, to the relaxation energies, Huang–Rhys factors, light, barriers and cross-sections. Cross-sections follow Alkauskas, Yan and Van de Walle (Phys. Rev. B 90, 075202), on each method's anharmonic curves. All take HSE06's electron–phonon coupling with the bands within 26 meV of the edge, uncorrected for the cell's charge, and a point charge's Sommerfeld factor at HSE06's harmonic mean mass. That analysis is by our own code. There is no spin–orbit coupling, dispersion term, vibrational entropy or narrowing of the gap by vibrations.", "lab_check": {"result": "This kind missed most of the marks that were set before it was compared with measurements. Only its levels passed. The figures are HSE06's, mostly for Si, Ge and GaN, and no gate oxide or silicon nitride was checked.", "levels": "Passed in HSE06 and DD-r²SCAN, and missed in the other two. 55 of 57 were found, and missed by 0.13 eV on average (10% of the gap), and by up to 0.67. DD-r²SCAN's missed by 0.13, HISS's by 0.18 and r²SCAN's by 0.28. Differences within a host missed by 0.14 eV, which is 90% of their mean size, though those over 0.2 eV had the right sign in 93% of pairs. The only three in oxides (Ga₂O₃ and ZnO) were all about 0.4 eV too shallow (34 to 71% of their depth). HSE06's gaps of GaN and AlN are 8% too narrow, and the other hybrids' 5 to 16% too wide. Oxides' gaps may be further off.", "relaxation_energies": "Missed. 20 were too large by 0.17 eV on average (53% of the measured mean), as an offset and not a factor, and the other hybrids' were larger still. In GaN about 0.07 eV of that comes from how the measured ones are defined. Changes within a host were good to 28%, and those over 0.1 eV had the right sign in 96% of pairs. Ten phonon energies were 37% too low, largely as they leave out the ions beyond the cell.", "light": "Missed. All 16 energies were too low, by 0.45 eV on average (17%; DD-r²SCAN's missed by 12% and HISS's by 11%) and by up to 1.3 in ZnO, though changes over 0.2 eV within a host all had the right sign. Ten widths in GaN were within 11% on average, but their order was unreliable.", "cross_sections": "Missed badly. 30 of 44 got a value. The 16 that release under three times their relaxation energy were off by a median factor of 10, and by up to 10⁵. The other 14 were off by a median factor of about 6,000, and by up to 10¹⁰ or more, nearly all too low, as were all 7 at attractive centres.", "barriers": "Missed. The cross-sections' own had a value for only 11, which missed by 0.02 eV on average, or as much as their size. Of the 16 classical barriers on the curves, 8 were under 0.1 eV, and the rest were 0.12 to 2.3 eV. So a high barrier or a small cross-section here doesn't show that the real capture is slow."}, "known_error": "A random sample, of 69 levels of 25 defects, was repeated in HSE06 in a cell about twice as large, at one k-point. In gaps over 2 eV the levels moved by 0.3% of the gap on average, the relaxation energies by 1.5% of their mean and the barriers by 5% of theirs. In narrower gaps those were 1.3%, 7% and 27%, the last mostly in a few cases. Cross-sections typically moved under twofold, but at worst by over 10⁵ (in Ge). By the later, fuller set of those repeats, about one in nine distances between the minima, and one in seven Huang–Rhys factors, moved by 10% or more. Searching 26 crossings in all coordinates changed their barriers by about 20% of their mean, and lowered 5 by over 0.1 eV. In a small cell, VASP's HSE06 repeated 172 sums of the two relaxation energies to 0.3% of their mean in the wider gaps, and to 0.5% in the narrower. In one more it ended in another electronic state, and was 55% higher. A barrier that rests on an extended curve is rough. Searching 47 defects again, with three times the random moves, found a state that was over 0.1 eV lower at 5 of their 154 stable charges (3%), all in oxides.", "definitions": "Q is the mass-weighted distance along the straight line from the higher charge's minimum (x = 0) to the lower's (x = 1). A charge's relaxation energy is its energy at the other's structure above its own minimum. Its phonon energy is from the cell's curvature along Q about that minimum, and its Huang–Rhys factor counts the phonons in its relaxation. A barrier on the curves is the least classical energy at which the two states meet, with the carrier at its band's edge. Tunnelling or a crossing off the line can make a real activation energy far lower, and a repulsive centre's field adds to it. Marcus's is (released − λ)²/4λ, for the mean relaxation energy λ, where the two are within twofold. A capture is inverted if it releases more than the final charge's relaxation energy. Light's energies are vertical ones, between the level and that band's edge. They're given where they lie in the gap and both charges keep the carrier on the defect, and don't show that it glows. A width is at half height, for a Gaussian. It takes one vibration along the line for all those in the cell, and so is narrower than they would give wherever soft and stiff ones both take part. A cross-section is for direct capture by many phonons alone, into one final structure, and is the coefficient over √(3kT/m), with the density-of-states mass. It leaves out capture through excited or hydrogen-like states, other vibrations, Auger capture and light, so a real one can be far larger. The carrier is taken to be in its band, though many oxides trap holes by themselves. A host's atom between the sites, with an empty site beside it, has sometimes just swung aside by about 1 Å, with its bonds whole. A small v is a vacancy.", "band_gap_eV": {"HSE06": 5.77, "DD-r²SCAN": 6.95, "HISS": 6.62, "r²SCAN": 4.99}, "level_above_valence_band_eV": {"HSE06": 1.45, "DD-r²SCAN": 2.09, "HISS": 1.88, "r²SCAN": 0.65}, "distance_between_the_minima_u½Å": {"HSE06": 0.79, "DD-r²SCAN": 0.78, "HISS": 0.79, "r²SCAN": 0.76}, "longest_move_of_an_atom_Å": {"HSE06": 0.06, "DD-r²SCAN": 0.06, "HISS": 0.06, "r²SCAN": 0.06}, "part_of_each_relaxation_energy_from_ions_beyond_the_cell_eV": 0.21, "states": [{"charge": 2, "net_spin_μB": 4, "structure_in_HSE06": "One Fe lies between the sites, with 6 N at 2.38 Å and 6 Si at 2.83 to 2.84 Å. Only an atom's twelve nearest neighbours are counted, and others may be as near as the last.", "relaxation_energy_eV": {"HSE06": 0.6, "DD-r²SCAN": 0.62, "HISS": 0.64, "r²SCAN": 0.56}, "phonon_energy_meV": {"HSE06": 73, "DD-r²SCAN": 76, "HISS": 78, "r²SCAN": 71}, "Huang_Rhys_factor": {"HSE06": 7.0, "DD-r²SCAN": 7.1, "HISS": 7.2, "r²SCAN": 6.5}}, {"charge": 1, "net_spin_μB": 3, "structure_in_HSE06": "One Fe lies between the sites, with 6 N at 2.44 Å and 6 Si at 2.80 Å. Only an atom's twelve nearest neighbours are counted, and others may be as near as the last.", "relaxation_energy_eV": {"HSE06": 0.59, "DD-r²SCAN": 0.61, "HISS": 0.63, "r²SCAN": 0.56}, "phonon_energy_meV": {"HSE06": 71, "DD-r²SCAN": 74, "HISS": 76, "r²SCAN": 71}, "Huang_Rhys_factor": {"HSE06": 7.0, "DD-r²SCAN": 7.1, "HISS": 7.2, "r²SCAN": 6.5}}], "electron_capture": {"reaction": "Fe_i(+2) + e⁻ → Fe_i(+1)", "centre": "attractive", "energy_released_eV": {"HSE06": 4.32, "DD-r²SCAN": 4.87, "HISS": 4.74, "r²SCAN": 4.34}, "barrier_rests_on_an_extended_curve_in": "DD-r²SCAN", "barrier_on_the_curves_eV": {"HSE06": "over 2.5", "DD-r²SCAN": "over 2.5", "HISS": "over 2.5", "r²SCAN": "over 2.5"}, "Marcus's_barrier_eV": {"HSE06": "over 2.5", "DD-r²SCAN": "over 2.5", "HISS": "over 2.5", "r²SCAN": "over 2.5"}, "emitted_light_eV": {"HSE06": 3.73, "DD-r²SCAN": 4.25, "HISS": 4.11, "r²SCAN": 3.78}, "its_width_at_0_K_eV": {"HSE06": 0.55, "DD-r²SCAN": 0.56, "HISS": 0.57, "r²SCAN": 0.53}, "absorbed_light_that_frees_the_carrier_eV": {"HSE06": 4.92, "DD-r²SCAN": 5.49, "HISS": 5.38, "r²SCAN": 4.9}, "doubts_on_the_cross_section": "In HSE06 the capture releases over three times its relaxation energy, where one vibration gives far too little, and other routes usually take over. The coupling along the line is very weak, as it is where symmetry forbids it, so other vibrations, or a band just past the edge, may carry the capture. An attractive centre often captures much faster through its hydrogen-like states.", "direct_multiphonon_cross_section_at_300_K_cm²": {"HSE06": "under 1e-24", "DD-r²SCAN": "under 1e-24", "HISS": "under 1e-24", "r²SCAN": "under 1e-24"}, "in_HSE06": {"coupling_eV_per_u½Å": 0.0001, "coupling_taken_at": "Fe_i(+2)", "Sommerfeld_factor_at_300_K": 29.0}}, "hole_capture": {"reaction": "Fe_i(+1) + h⁺ → Fe_i(+2)", "centre": "repulsive", "energy_released_eV": {"HSE06": 1.45, "DD-r²SCAN": 2.09, "HISS": 1.88, "r²SCAN": 0.65}, "barrier_on_the_curves_eV": {"r²SCAN": 0.0}, "Marcus's_barrier_eV": {"HSE06": 0.3, "DD-r²SCAN": 0.87, "HISS": 0.61, "r²SCAN": 0.0}, "emitted_light_eV": {"HSE06": 0.84, "DD-r²SCAN": 1.46, "HISS": 1.24, "r²SCAN": 0.09}, "its_width_at_0_K_eV": {"HSE06": 0.56, "DD-r²SCAN": 0.57, "HISS": 0.58}, "absorbed_light_that_frees_the_carrier_eV": {"HSE06": 2.04, "DD-r²SCAN": 2.7, "HISS": 2.52, "r²SCAN": 1.2}, "doubts_on_the_cross_section": "The coupling along the line is very weak, as it is where symmetry forbids it, so other vibrations, or a band just past the edge, may carry the capture.", "direct_multiphonon_cross_section_at_300_K_cm²": {"HSE06": "under 1e-24", "DD-r²SCAN": "under 1e-24", "HISS": "under 1e-24", "r²SCAN": 4e-24}, "in_HSE06": {"coupling_eV_per_u½Å": 0.0001, "coupling_taken_at": "Fe_i(+2)", "Sommerfeld_factor_at_300_K": 0.00019}}, "agreement_between_methods": {"the_level_lies": {"in the gap's lower half": "HSE06, DD-r²SCAN, HISS and r²SCAN"}, "the_lower_barrier_on_the_curves_is": {"the hole's": "HSE06, DD-r²SCAN, HISS and r²SCAN"}, "the_electron's_capture_is": {"inverted": "HSE06, DD-r²SCAN, HISS and r²SCAN"}, "the_hole's_capture_is": {"inverted": "HSE06, DD-r²SCAN, HISS and r²SCAN"}, "range_of_λ_among_the_hybrids_as_percent_of_its_mean": 6}, "atoms_in_HSE06": {"orbital_that_takes_the_carrier": "By Löwdin's projections at x = 0.5 and one k-point, which can make like atoms differ, it has 93% on Fe1 (mostly d), and 0% on the half of the atoms that is furthest from the defect.", "bonds_and_near_distances_that_change_most_Å_from_+2_to_+1": ["N1–Fe1 2.377 → 2.438", "N3–Fe1 2.379 → 2.438", "N2–Fe1 2.378 → 2.438", "N4–Fe1 2.379 → 2.438", "N5–Fe1 2.381 → 2.438", "N6–Fe1 2.382 → 2.438"], "columns": "atom | place at x = 0, in Å from the defect's middle | move to x = 1, in Å | moments at x = 0 and 1, in μB | Bader charges likewise", "nearest_atoms": ["Fe1 | 0.00 0.00 0.00 | 0.00 0.00 0.00 | 3.65 2.85 | 1.34 0.79", "N1 | 1.30 1.86 0.72 | 0.04 0.05 0.01 | 0.04 0.02 | -2.35 -2.38", "N2 | 0.96 -2.05 0.72 | 0.02 -0.06 0.01 | 0.04 0.02 | -2.35 -2.38", "N3 | -1.30 -1.86 -0.72 | -0.04 -0.05 -0.01 | 0.04 0.02 | -2.35 -2.38", "N4 | -0.96 2.05 -0.72 | -0.02 0.06 -0.01 | 0.04 0.02 | -2.35 -2.38", "N5 | -2.26 0.20 0.71 | -0.06 0.01 0.01 | 0.04 0.02 | -2.35 -2.38", "N6 | 2.26 -0.20 -0.72 | 0.05 -0.01 -0.01 | 0.04 0.02 | -2.35 -2.38"]}, "curves_in_HSE06": {"columns": "x | Q in u½Å | the cell's energy in eV above its own minimum, of Fe_i(+2) | of Fe_i(+1). Brackets mark a point that the curve leaves out, as one charge's electrons are changing their state there or before it, and a dash one that wasn't obtained.", "points": ["-2.50 | -1.98 | 2.596 | 4.746", "-1.84 | -1.46 | 1.403 | 3.132", "-1.21 | -0.96 | 0.603 | 1.899", "-0.59 | -0.47 | 0.142 | 0.981", "0.00 | 0.00 | 0.000 | 0.387", "0.25 | 0.20 | 0.025 | 0.217", "0.50 | 0.40 | 0.100 | 0.096", "0.75 | 0.59 | 0.225 | 0.024", "1.00 | 0.79 | 0.398 | 0.000", "1.60 | 1.27 | 1.009 | 0.139", "2.25 | 1.79 | 1.968 | 0.597", "2.93 | 2.32 | 3.259 | 1.395", "3.64 | 2.89 | (4.615) | 2.594"]}, "host_crystal": {"primitive_cell_Å": ["0.0000 0.0000 -2.9061", "3.8027 -6.5865 0.0000", "-7.6055 0.0000 0.0000"], "supercell_matrix": [[0, 2, 1], [0, 1, -1], [-4, -1, 0]], "nearest_image_Å": 13.2, "means_over_directions_in_r²SCAN": {"optical_permittivity": 4.02, "static_permittivity": 7.75, "mean_longitudinal_optical_phonon_meV": 130}, "masses_of_one_band_and_valley_in_HSE06": {"electron": {"density_of_states": 0.71, "harmonic_mean": 0.47}, "hole": {"density_of_states": 1.0, "harmonic_mean": 0.96}}}, "run_times": ["HSE06 relaxation and search for lower electronic states in our DFT code, 3 runs (169 atoms): 22 to 51 s each on one H100.", "HSE06 in our DFT code: both charges' relaxations, the points of both curves, and the searches for lower electronic states (169 atoms): 263 s on one H100.", "HSE06 relaxation of the perfect supercell, and band edges in the primitive cell, in our DFT code (168 atoms): 27 s on one H200.", "HSE06 electron–phonon couplings with the band edges in our DFT code (169 atoms): 92 s on one H100.", "DD-r²SCAN in our DFT code: both charges' relaxations, the points of both curves, and the searches for lower electronic states (169 atoms): 334 s on one H100.", "DD-r²SCAN relaxation of the perfect supercell, and band edges in the primitive cell, in our DFT code (168 atoms): 17 s on one H200.", "HISS in our DFT code: both charges' relaxations, the points of both curves, and the searches for lower electronic states (169 atoms): 334 s on one H100.", "HISS relaxation of the perfect supercell, and band edges in the primitive cell, in our DFT code (168 atoms): 37 s on one H200.", "r²SCAN in our DFT code: both charges' relaxations, the points of both curves, and the searches for lower electronic states (169 atoms): 1,183 s on 32 vCPUs (Intel Xeon).", "r²SCAN relaxation of the perfect supercell, and band edges in the primitive cell, in our DFT code (168 atoms): 12 s on 32 vCPUs (AMD EPYC)."]}